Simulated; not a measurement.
{"formula": "GdFeB4", "space_group": "Pbam", "property": "magnetic moments under pressure", "method": {"name": "r²SCAN, from cells of slightly less and more volume with the shape and atoms relaxed, at 0 K", "program": "dft", "known_error": "In our tests of r²SCAN on three strongly magnetic metals, the net moment's fall with pressure was within 12% of the measured one in two of them, but three times too small in YFe₂, and in 29 crystals whose d ln m/d ln V was 1 or more, another meta-GGA found no magnetic order in half, and typically differed by a factor of two in the rest."}, "notes": ["The remaining notes are on the crystal's structure and ground state.", "r²SCAN can give a metal moments that are too large, or that the real one lacks, and can choose the wrong order."], "structure": {"cell": {"a": 5.926, "b": 11.477, "c": 3.445}, "sites": [["Gd", "4g", 0.1266, 0.1505, 0], ["Fe", "4g", 0.1279, 0.4164, 0], ["B", "4h", 0.022, 0.6895, 0.5], ["B", "4h", 0.112, 0.5463, 0.5], ["B", "4h", 0.1401, 0.9669, 0.5], ["B", "4h", 0.2204, 0.8172, 0.5]], "relaxed_in": "r²SCAN", "starting_structure": "a calculated one from the Materials Project"}, "values": {"log_moment_slope_with_log_volume": 0.63, "hydrostatic_bulk_modulus_GPa": 188}, "ground_state": {"method": "r²SCAN", "program": "dft", "energy_above_hull_meV_per_atom": 0, "magnetic_order": "ferrimagnetic"}, "notes_on_the_results": {"notes": ["With 2% less and more volume (steps of 0.02 in ln V), and the shape and atoms relaxed, in the same magnetic order, the pressure changes by +3.92 and −3.59 GPa, which is a bulk modulus of 188 GPa. Each 1% of volume changes a by 0.29%, b by 0.28% and c by 0.43%.", "The integral of the spin density's size, which is 1.55 μB per atom, changes by −1.22% when squeezed and by +1.29% when stretched, so d ln m/d ln V is 0.63. The net moment changes by +0.056 and −0.060 μB per formula unit."]}, "run_times": {"this_property": ["r²SCAN relaxation in a fixed cell, 6 runs (24 atoms, 360 k-points, spin-polarised): from 32 s (1 step) to 98 s (4 steps) on 16 vCPUs (AMD EPYC), summing to 6.6 min."]}}